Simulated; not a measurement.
{"formula": "CuHgMnSnSe4", "space_group": "I-4", "property": "effective masses", "method": {"name": "r²SCAN+rVV10 without spin–orbit coupling or phonons, as the bare bands' conductivity masses, averaged over each edge's carriers at 300 K", "program": "The DFT code and BoltzTraP2 26.3.1", "known_error": "We have no test on magnets, whose masses depend strongly on the functional."}, "notes": ["A carrier's mass is the harmonic mean over directions.", "The distance to the next band is the least at one k-point, among the states within 0.1 eV of the edge.", "The masses are averaged over magnetic domains.", "Spin–orbit coupling on its heavy atoms can change the masses markedly.", "The moments are held in their order, which a real crystal may have lost at 300 K. Another order, even of nearly the same energy, can halve or double a heavy mass.", "The remaining notes are on the crystal's structure and ground state.", "r²SCAN+rVV10 can choose the wrong magnetic order, or give one to a crystal that really has none."], "caution": "Some of these results are doubtful; see the notes after them.", "structure": {"cell": {"a": 5.919, "c": 11.927}, "sites": [["Cu", "2a", 0, 0, 0], ["Hg", "2c", 0, 0.5, 0.25], ["Mn", "2d", 0, 0.5, 0.75], ["Sn", "2b", 0, 0, 0.5], ["Se", "8g", 0.2137, 0.2385, 0.8771]], "relaxed_in": "r²SCAN+rVV10", "starting_structure": "a calculated one from the Open Quantum Materials Database"}, "values": {"electron_mass_mₑ": 0.82, "electron_masses_by_direction_mₑ": {"in the ab plane": 0.61, "along c": 3.0}, "electron_density_of_states_mass_mₑ": 2.2, "effective_density_of_conduction_states_at_300_K_per_cm3": 8.4e+19, "distance_to_the_next_conduction_band_of_its_spin_eV": 0.77, "hole_mass_mₑ": 0.57, "hole_masses_by_direction_mₑ": {"in the ab plane": 0.42, "along c": 1.7}, "hole_density_of_states_mass_mₑ": 2.0, "effective_density_of_valence_states_at_300_K_per_cm3": 6.9e+19, "distance_to_the_next_valence_band_of_its_spin_eV": 0.54}, "ground_state": {"method": "r²SCAN+rVV10", "program": "dft", "energy_above_hull_meV_per_atom": 90, "magnetic_order": "antiferromagnetic"}, "notes_on_the_results": {"notes": ["The gap of these bands, 0.14 eV, is well under HSE06's, 0.44, but HSE06 can overstate the gaps of such compounds, so either may be the nearer.", "The real crystal may be a metal, without these band edges.", "The magnetic cell is twice as large as the crystal's primitive cell. That folds the bands, so the next band can be the same one, brought from another wavevector.", "The remaining notes are on the crystal's structure and ground state.", "A non-collinear magnetic order, of which none was calculated, is likely to be lower.", "In its magnetic order, a distortion strains the crystal by up to 1.5% and shifts atoms by up to 0.08 Å, which is averaged out in the structure that is given.", "The ground state's band edges weren't searched for again with spin–orbit coupling, so its gap with that may be too wide.", "Calculated moments can open a gap as narrow as this crystal's in one that is really a metal, as r²SCAN's do in TaSe₂, though a real gap may also be wider."]}, "run_times": {"this_property": ["r²SCAN+rVV10 single point with band energies, 6 runs (16 atoms, 512 k-points, spin-polarised): from 1.8 min (bands at 71 k-points) to 11 min (bands at 320 k-points) on 16 vCPUs, summing to 45 min.", "BoltzTraP2, band interpolation and Boltzmann transport (16 atoms, 4 bands, 566 irreducible k-points): 5 s on 4 vCPUs (Intel Xeon).", "Together these used 12 vCPU-hours."]}}